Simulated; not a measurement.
{"formula": "ZnV2O6", "space_group": "C2/m", "property": "electric field gradients and quadrupole couplings", "method": {"name": "r²SCAN", "program": "dft", "known_error": "In our tests on 74 crystals, 83 quadrupole couplings of various elements lay typically 10% from the measured ones, and within 25% four times in five, though small ones can be far off."}, "notes": ["The gradients are for atoms at rest. Vzz is the tensor's principal value of largest size. A coupling is the size of eQVzz/h, for the isotope's tabulated quadrupole moment Q (Stone, IAEA, INDC(NDS)-0833, 2021). A site's number counts its element's sites in the structure's order.", "The remaining notes are on the crystal's structure and ground state.", "A measured crystal that otherwise matches it is reported with a distortion to a lower symmetry, which the calculated one lacks.", "In our tests on thirteen oxides of pentavalent V, the gap in r²SCAN was from 13% narrower than the measured one to 30% wider, and more often wider."], "values": {"sites": {"Zn": {"Vzz_1e21_V_per_m2": -8.19, "asymmetry": 0.49, "isotope": "67Zn", "quadrupole_coupling_size_MHz": 24.2, "highest_NQR_line_MHz": 6.94}, "V": {"Vzz_1e21_V_per_m2": 5.2, "asymmetry": 0.43, "Vzz_axis": "at 23° to its shortest bond (to O)", "isotope": "51V", "quadrupole_coupling_size_MHz": 6.53, "highest_NQR_line_MHz": 1.37}, "O1": {"Vzz_1e21_V_per_m2": -2.95, "asymmetry": 0.68, "isotope": "17O", "quadrupole_coupling_size_MHz": 1.83, "highest_NQR_line_MHz": 0.509}, "O2": {"Vzz_1e21_V_per_m2": 5.06, "asymmetry": 0.49, "isotope": "17O", "quadrupole_coupling_size_MHz": 3.13, "highest_NQR_line_MHz": 0.9}, "O3": {"Vzz_1e21_V_per_m2": -3.91, "asymmetry": 0.32, "isotope": "17O", "quadrupole_coupling_size_MHz": 2.42, "highest_NQR_line_MHz": 0.712}}}, "structure": {"cell": {"a": 9.265, "b": 3.478, "c": 6.633, "beta": 110.35}, "sites": [["Zn", "2a", 0, 0, 0], ["V", "4i", 0.1958, 0, 0.6607], ["O", "4i", 0.0379, 0, 0.7276], ["O", "4i", 0.3059, 0, 0.4325], ["O", "4i", 0.3458, 0, 0.8888]], "relaxed_in": "r²SCAN", "starting_structure": "a measured one from the Crystallography Open Database"}, "ground_state": {"method": "r²SCAN", "program": "dft", "energy_above_hull_meV_per_atom": 4, "magnetic_order": "none"}, "notes_on_the_results": {"notes": ["By Löwdin's projections, V's d orbitals hold 3.21 electrons, and dxy + dx²−y² − (dxz + dyz)/2 − dz² is +0.02, with z along the axis of Vzz. These counts move charge from anions to cations, so they compare only between sites with like neighbours, and to about 0.03 electron. A positive imbalance makes Vzz more positive, but uneven p orbitals, which aren't counted, often outweigh it.", "The remaining notes are on the crystal's structure and ground state.", "The crystal's relaxation began in space group C2 with 9 atoms in the primitive cell, and ended within 0.03 Å of the higher symmetry of space group C2/m."]}, "run_times": {"this_property": ["r²SCAN single point with electric field gradients (9 atoms, 480 k-points): 23 s on 4 vCPUs (AMD EPYC).", "r²SCAN single point (9 atoms, 480 k-points): 27 s on 4 vCPUs (AMD EPYC).", "Together these used 3.3 vCPU-minutes."]}}